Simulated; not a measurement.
{"material": "amorphous SiO₂/largely crystalline HfO₂ with an oxide layer of 75% Na and 25% Li", "family": "dipole layers between amorphous silica and largely crystalline hafnia", "design": {"dopant": "Li", "codopant": "Na", "share": 75}, "added_cations_1e14_per_cm2": {"Li": 1.81, "Na": 5.44}, "method": "Learned potentials made this structure. NEP89 quenched the two films, and PET-MAD relaxed them, and then, with every mass set to 25 u, melted the middle of the stack at 5000 K, held it at 3200 K for 4.5 ps, cooled it to 1400 K in 9 ps and then to 100 K, and relaxed it. r²SCAN at 500 eV (PAW, Γ point, dipole correction) then relaxed it for up to 12 steps, towards 0.12 eV/Å. Atoms tagged 0 stayed where the potentials put them, and those tagged 2 moved as one body. The undoped stacks' and crystalline oxides' values were calculated beforehand in the DFT code, with the same PAW files. A threshold shift is the vacuum step of a blank, which is the same stack with a layer of HfO₂, less this stack's.", "check_against_measurements": "This method missed its check: for six elements, differences between mean shifts were 0.32 V off, where 0.25 was allowed and predicting no change gives 0.44. That supports a large change's direction, and not its size. The other quantities are unchecked. No measured shift was compared for Li. No measured shift was compared for Na.", "limits": "There is no silicon channel, gate metal or fixed charge, and the layer was put at the interface by hand. The potentials have no explicit long-range electrostatics. PET-MAD's energies favour large dipoles more than r²SCAN's do, so it probably exaggerates differences between layers. The slab's free faces can set its gap. The melt's height is fixed by an assumed volume for each oxide, which the added thickness mostly repeats.", "note": "This is one small glass. Its step scatters from glass to glass by 0.6 to 1.2 V, depending on the layer, so only the mean of many is a prediction. A state's shares are as the DFT code divides it among the atoms, and another division would give other shares.", "zero_of_the_shifts": "The blank only adds HfO₂ to HfO₂, which should shift nothing, yet its vacuum step lies 0.26 ± 0.05 V from that of the stack with no layer, for an unknown cause. So the zero of these shifts is unsure by about that much, and those from the blank were mostly more negative than the measured ones.", "threshold_shift_of_all_cells_V": {"mean": -1.454, "standard_error": 0.088, "cells": 125, "mean_from_the_stack_with_no_layer": -1.189}, "r2SCAN": {"vacuum_step_hafnia_less_silica_eV": 1.666, "slab_gap_eV": 2.393, "highest_filled_state_shares": {"O": 0.95, "Si": 0.0, "Hf": 0.04, "Na": 0.0, "Li": 0.0}, "lowest_empty_state_shares": {"O": 0.67, "Si": 0.28, "Hf": 0.0, "Na": 0.01, "Li": 0.03}, "threshold_shift_V": -3.491, "largest_force_left_eV_per_angstrom": 0.152, "dopants": {"Li": {"effective_coordination_number": 3.11, "oxygen_bond_angstrom": 1.991, "share_of_its_oxygens_on_Si": 0.43, "share_of_its_oxygens_on_Hf": 0.57}, "Na": {"effective_coordination_number": 4.16, "oxygen_bond_angstrom": 2.335, "share_of_its_oxygens_on_Si": 0.39, "share_of_its_oxygens_on_Hf": 0.61}}, "Si_O_Si_bridges": 44, "oxygens_on_one_Si": 8, "O_O_bonds": 0}, "structure_from_the_learned_potentials": {"cell_angstrom": [10.5, 10.5, 28.0], "elements": "O Si O O O O O O Si Si O O O Si O O O Si O O Si O O O Si Si O Si Si Si Si O O O O O O Si Si O Si O Si O O O O O Si Si O O O Si O O O Si O O Si O Si O O Si Si O O O O O Hf O O O Hf O O O O O O O O O Hf O Hf O O O O O O O Hf O O O O O Hf O Hf O O O Hf O Hf Hf Hf O O O Hf O Hf Hf O O O Hf Hf O Hf O Hf O O Hf O O O Hf O Hf Hf Hf O Hf O O O O Na Na Na Na O O Li Na Li Na", "tags": "110000110001111101010001101100011000100010010101110001001001010101101000212111222211222212122122111221111212222212121111211221222122111112122111111111111111", "positions_angstrom": [[0.158, 4.805, 11.894], [0.777, 1.227, 9.491], [7.84, 9.416, 5.864], [8.157, 5.403, 7.653], [1.144, 0.239, 6.111], [3.814, 4.537, 5.851], [7.441, 8.746, 10.213], [6.746, 0.883, 9.93], [5.002, 1.686, 6.386], [2.759, 5.348, 6.814], [5.724, 2.92, 5.64], [3.511, 0.173, 12.389], [5.015, 9.47, 10.525], [4.303, 9.268, 11.994], [7.914, 4.649, 12.377], [6.82, 7.25, 16.717], [7.448, 3.324, 9.162], [9.14, 5.373, 11.582], [1.737, 1.59, 8.233], [2.82, 8.601, 11.474], [8.158, 5.497, 6.026], [0.932, 2.723, 5.913], [3.029, 6.828, 6.232], [9.093, 5.127, 9.986], [8.591, 8.465, 11.349], [9.995, 9.21, 8.916], [9.953, 8.719, 10.448], [1.233, 3.546, 11.631], [6.322, 9.556, 6.43], [4.019, 7.942, 6.848], [8.679, 4.283, 8.704], [4.96, 5.53, 10.272], [8.842, 6.955, 11.873], [1.177, 5.092, 6.713], [6.14, 9.698, 8.048], [0.122, 8.522, 5.868], [1.296, 2.69, 12.946], [4.744, 5.787, 8.71], [5.435, 4.437, 6.095], [9.903, 0.354, 8.966], [6.579, 4.694, 13.379], [5.652, 0.36, 5.77], [0.051, 3.935, 6.491], [5.153, 4.36, 12.554], [9.838, 3.474, 7.885], [5.061, 2.926, 10.302], [8.956, 8.503, 7.904], [1.618, 0.158, 10.423], [2.037, 10.034, 11.906], [6.188, 2.292, 9.311], [4.578, 7.365, 8.285], [5.369, 8.294, 6.016], [9.338, 4.465, 5.537], [7.811, 10.341, 13.932], [8.583, 6.984, 5.626], [2.973, 9.179, 6.757], [0.552, 2.566, 10.409], [1.333, 9.26, 6.714], [5.412, 1.902, 7.932], [2.79, 4.088, 11.252], [9.041, 8.372, 6.282], [6.369, 0.595, 13.894], [1.845, 1.586, 6.613], [8.25, 9.483, 12.546], [5.596, 4.886, 7.657], [4.435, 4.19, 11.114], [6.353, 9.82, 9.667], [3.397, 1.702, 6.204], [0.961, 10.087, 13.027], [3.217, 5.222, 8.397], [0.969, 8.95, 8.271], [6.674, 5.241, 5.396], [6.576, 7.642, 22.177], [6.836, 4.04, 17.298], [0.032, 5.904, 22.551], [4.157, 9.307, 18.909], [8.29, 9.239, 17.246], [3.99, 4.14, 16.987], [2.474, 9.4, 22.598], [5.278, 9.391, 22.547], [2.792, 4.144, 20.774], [0.073, 4.155, 20.587], [6.346, 6.124, 14.111], [6.714, 1.302, 17.045], [2.474, 5.894, 22.592], [8.048, 0.645, 20.786], [6.574, 0.643, 22.174], [7.72, 9.396, 22.604], [0.262, 4.07, 18.413], [0.079, 0.647, 20.591], [6.66, 9.357, 18.41], [0.024, 2.407, 22.541], [2.798, 0.645, 20.783], [1.5, 2.395, 18.514], [5.329, 7.637, 20.589], [8.051, 7.65, 20.793], [2.783, 9.428, 17.298], [4.44, 8.054, 16.433], [6.652, 5.995, 18.882], [5.322, 4.141, 20.581], [2.468, 2.399, 22.593], [1.538, 3.402, 15.991], [5.433, 0.558, 18.431], [9.464, 0.282, 16.896], [2.894, 2.434, 16.936], [0.081, 7.661, 20.598], [9.432, 4.242, 16.929], [8.045, 4.151, 20.781], [3.912, 5.894, 21.064], [7.715, 2.396, 22.592], [9.163, 5.9, 21.077], [1.324, 4.148, 22.171], [5.879, 7.845, 14.999], [5.327, 0.638, 20.586], [1.426, 9.45, 18.793], [5.277, 5.887, 22.543], [5.473, 7.586, 18.414], [8.988, 0.83, 14.26], [0.382, 7.57, 18.409], [8.087, 5.69, 17.461], [5.273, 2.395, 22.54], [9.341, 7.53, 17.031], [4.17, 0.506, 16.93], [1.33, 7.65, 22.181], [1.325, 0.648, 22.175], [1.586, 7.956, 16.738], [3.914, 9.395, 21.069], [7.72, 5.892, 22.602], [9.158, 2.4, 21.067], [1.655, 0.5, 16.659], [0.03, 9.408, 22.562], [3.909, 2.395, 21.063], [4.473, 2.379, 18.889], [4.14, 6.074, 18.875], [9.384, 9.344, 18.97], [5.924, 1.961, 15.28], [9.353, 5.844, 19.005], [6.57, 4.144, 22.169], [0.243, 0.665, 18.419], [9.167, 9.4, 21.081], [2.799, 7.647, 20.786], [5.265, 4.341, 18.462], [9.44, 2.332, 18.954], [1.288, 5.777, 18.415], [6.808, 3.516, 14.43], [4.045, 2.275, 15.054], [2.357, 1.147, 14.184], [0.19, 9.803, 15.146], [2.886, 3.962, 14.183], [10.015, 2.735, 15.226], [5.057, 8.543, 13.186], [7.515, 9.149, 15.082], [2.61, 8.909, 9.579], [2.8, 6.021, 16.875], [8.12, 2.615, 17.599], [10.024, 1.227, 12.42]]}, "structure_after_r2SCAN": {"cell_angstrom": [10.5, 10.5, 28.0], "elements": "O Si O O O O O O Si Si O O O Si O O O Si O O Si O O O Si Si O Si Si Si Si O O O O O O Si Si O Si O Si O O O O O Si Si O O O Si O O O Si O O Si O Si O O Si Si O O O O O Hf O O O Hf O O O O O O O O O Hf O Hf O O O O O O O Hf O O O O O Hf O Hf O O O Hf O Hf Hf Hf O O O Hf O Hf Hf O O O Hf Hf O Hf O Hf O O Hf O O O Hf O Hf Hf Hf O Hf O O O O Na Na Na Na O O Li Na Li Na", "tags": "110000110001111101010001101100011000100010010101110001001001010101101000212111222211222212122122111221111212222212121111211221222122111112122111111111111111", "positions_angstrom": [[0.144, 4.731, 11.901], [0.802, 1.185, 9.504], [7.84, 9.416, 5.864], [8.157, 5.403, 7.653], [1.144, 0.239, 6.111], [3.814, 4.537, 5.851], [7.468, 8.718, 10.185], [6.776, 0.874, 9.91], [5.002, 1.686, 6.386], [2.759, 5.348, 6.814], [5.724, 2.92, 5.64], [3.518, -0.026, 12.375], [5.01, 9.458, 10.431], [4.365, 9.126, 11.918], [7.884, 4.522, 12.152], [7.326, 7.006, 16.364], [7.448, 3.324, 9.162], [9.147, 5.32, 11.54], [1.737, 1.59, 8.233], [2.881, 8.451, 11.339], [8.158, 5.497, 6.026], [0.932, 2.723, 5.913], [3.029, 6.828, 6.232], [9.182, 5.147, 9.928], [8.636, 8.425, 11.318], [9.995, 9.21, 8.916], [9.99, 8.632, 10.4], [1.226, 3.481, 11.662], [6.322, 9.556, 6.43], [4.019, 7.942, 6.848], [8.679, 4.283, 8.704], [4.939, 5.504, 10.259], [8.851, 6.906, 11.856], [1.177, 5.092, 6.713], [6.14, 9.698, 8.048], [0.122, 8.522, 5.868], [1.31, 2.606, 12.962], [4.744, 5.787, 8.71], [5.435, 4.437, 6.095], [9.903, 0.354, 8.966], [6.608, 4.524, 13.23], [5.652, 0.36, 5.77], [0.051, 3.935, 6.491], [5.102, 4.31, 12.508], [9.838, 3.474, 7.885], [5.039, 2.903, 10.261], [8.956, 8.503, 7.904], [1.656, 0.086, 10.385], [2.076, 9.844, 11.835], [6.195, 2.279, 9.316], [4.578, 7.365, 8.285], [5.369, 8.294, 6.016], [9.338, 4.465, 5.537], [7.954, 10.366, 13.852], [8.583, 6.984, 5.626], [2.973, 9.179, 6.757], [0.554, 2.496, 10.43], [1.333, 9.26, 6.714], [5.412, 1.902, 7.932], [2.76, 4.031, 11.214], [9.041, 8.372, 6.282], [6.42, 0.369, 13.833], [1.845, 1.586, 6.613], [8.419, 9.552, 12.416], [5.596, 4.886, 7.657], [4.397, 4.153, 11.082], [6.387, 9.808, 9.665], [3.397, 1.702, 6.204], [0.963, 9.806, 12.912], [3.217, 5.222, 8.397], [0.969, 8.95, 8.271], [6.674, 5.241, 5.396], [7.082, 7.291, 21.82], [7.434, 3.77, 16.991], [0.538, 5.553, 22.193], [4.646, 8.97, 18.567], [8.791, 8.899, 16.911], [4.809, 3.529, 16.47], [2.98, 9.049, 22.24], [5.785, 9.04, 22.189], [3.298, 3.794, 20.416], [0.579, 3.805, 20.23], [6.533, 5.974, 13.905], [7.115, 1.106, 16.792], [2.981, 5.543, 22.234], [8.554, 0.295, 20.429], [7.08, 0.292, 21.816], [8.226, 9.045, 22.246], [0.813, 3.744, 17.992], [0.585, 0.296, 20.233], [7.146, 9.042, 18.068], [0.53, 2.056, 22.184], [3.304, 0.294, 20.425], [1.985, 1.991, 18.362], [5.835, 7.286, 20.231], [8.557, 7.299, 20.435], [3.268, 9.109, 16.99], [4.888, 7.791, 16.172], [7.184, 5.704, 18.538], [5.828, 3.791, 20.224], [2.974, 2.048, 22.235], [2.009, 3.388, 16.205], [5.957, 0.219, 18.13], [10.022, -0.157, 16.454], [3.344, 2.038, 16.841], [0.587, 7.31, 20.24], [9.948, 4.032, 16.526], [8.551, 3.8, 20.423], [4.419, 5.543, 20.707], [8.222, 2.045, 22.235], [9.669, 5.549, 20.719], [1.831, 3.797, 21.813], [6.256, 7.718, 14.773], [5.834, 0.287, 20.228], [1.92, 9.077, 18.453], [5.784, 5.536, 22.185], [5.977, 7.26, 18.1], [8.982, 1.017, 14.086], [0.898, 7.213, 18.084], [8.617, 5.433, 17.108], [5.779, 2.044, 22.182], [9.902, 7.24, 16.594], [4.696, 0.217, 16.599], [1.836, 7.299, 21.823], [1.831, 0.298, 21.818], [2.132, 7.608, 16.369], [4.42, 9.044, 20.712], [8.226, 5.542, 22.244], [9.664, 2.049, 20.71], [2.149, 0.243, 16.42], [0.536, 9.057, 22.204], [4.415, 2.045, 20.705], [4.866, 2.048, 18.551], [4.676, 5.666, 18.43], [9.87, 9.014, 18.615], [5.931, 1.797, 15.197], [9.879, 5.574, 18.631], [7.076, 3.793, 21.812], [0.687, 0.32, 18.083], [9.673, 9.049, 20.724], [3.305, 7.296, 20.428], [5.86, 3.996, 18.122], [9.921, 1.983, 18.519], [1.828, 5.477, 18.161], [6.792, 3.282, 14.173], [4.032, 1.843, 14.772], [2.224, 0.839, 14.185], [0.662, 8.731, 14.958], [3.133, 3.718, 14.166], [10.424, 2.654, 14.892], [5.217, 8.341, 12.98], [7.882, 9.044, 14.871], [2.738, 8.897, 9.505], [3.321, 5.54, 16.584], [8.609, 2.303, 17.148], [10.092, 1.012, 12.302]]}, "run_times": ["melt and quench of 2 cells with the learned potential PET-MAD, 64 runs (156 atoms): 2,071 to 7,393 s each on 4 vCPUs (AMD EPYC, Intel Xeon).", "r²SCAN relaxation, 126 runs (156 atoms): 105 to 1,042 s each on 16 vCPUs (AMD EPYC, Intel Xeon).", "HSE06 single point, 4 runs (156 atoms): 309 to 415 s each on 16 vCPUs (AMD EPYC)."]}